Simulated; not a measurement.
{"title": "Ligand's removal by adsorbed hydrogen, on bare Rh(111): first HBr dissociates at a bond to H; and in this step the two parts join again and leave", "sort": "ligand's removal by adsorbed hydrogen", "process": "Steps of this sort occur in the reducing step of a metal's deposition. These molecules and this surface are one of many combinations that were calculated for comparison, and need not be a working process.", "equation": "Br* + H* → HBr", "notation": "A star marks what is bound to the surface.", "surface": "bare Rh(111), carrying the product of HBr → Br* + H*", "molecules": ["HBr, hydrogen bromide"], "series": [{"series": "on several surfaces: first HBr dissociates at a bond to H; and in this step the two parts join again and leave", "what_changes": "the surface", "here": "bare Rh(111)"}, {"series": "on bare Rh(111): first HL dissociates at a bond to H; and in this step the two parts join again and leave", "what_changes": "the ligand L", "here": "Br"}], "method": {"slab": "The slab was cut from the bulk crystal, with 4 atomic layers. The lowest 2 are held at the bulk's places. The cell has r²SCAN+rVV10's own lattice constants. For this record DFT relaxed all but the 32 held atoms of the slab's 66 (Rh₆₄HBr), in a periodic cell of 10.71 by 10.71 Å at 120° (0.99 nm²) that is 22.5 Å high.", "dft": "Plane-wave PAW DFT in our DFT code, with a cutoff of 510 eV (around which the plane waves fade out), a 3×3 mesh of k-points centred on Γ, Gaussian smearing of 0.2 eV and a dipole correction. Each gas is one molecule in a box, at the same cutoff. Structures were converged on r²SCAN+rVV10's own forces, to 0.03 eV/Å unless a doubt says otherwise, by our optimiser, in which a learned potential only chooses the next point. Each energy is then a single point with a search for lower electronic states, magnetic ones included. That search keeps the metal's magnetic order.", "search": "Paths were searched with the potential PET-MAD (PET-MAD-S 1.6, learned from r²SCAN without spin), with D3(BJ) added. From 1 choice of reacting atoms it relaxed 189 poses with the bonds half made, tried to climb from 2 of them to saddles, and drove the bonds from 20 other starts, and found 20 paths, repeats included. A second learned potential made 65 further searches for saddles. 2 of the lowest paths were then tried in DFT. The record gives one that runs downhill from the gas if there is one, and otherwise the lowest, preferring those without side reactions. Each saddle has a negative curvature in DFT, and was followed down on both sides. A lower path, or another reaction altogether, may exist.", "zero_point_terms": "They are harmonic, from the vibrations of 8 atoms at and around the reacting bonds, with all the others held. Each is for r²SCAN+rVV10's own states, and needn't suit a method whose value is between others.", "warnings": "The optimiser's points go through the program's interface for dynamics, which can warn of a trajectory's energy whenever the search jumps to an unrelated structure. A real change of electronic state at a given structure shows against its single point, and is then listed as a doubt."}, "known_errors": ["Too few measurements were found to check this sort of step. Against the barrier to H₂'s desorption from Cu(111), derived from experiments, r²SCAN+rVV10 was 0.10 eV too high (11% of its size). On the same structures the error was 0.01 eV (1%) in rev-vdW-DF2, 0.01 eV (1%) in RPBE.", "In 97 random steps of this kind, searched with one potential, a second search with twice the tries found a path more than 0.1 eV lower, or one with no barrier, in 16, where barriers averaged 0.9 eV. Three slower ones hadn't ended, and neither search can find a mechanism that wasn't among its routes.", "On our structures, mostly of non-metals, VASP's single points repeated 133 of r²SCAN+rVV10's barriers to 0.008 eV on average (1% of their mean size), and 159 reaction energies to 0.012 eV (1%). A finer k-mesh moved such values by under 0.01 eV on average (under 1%), and by 0.17 eV at most.", "Energies are electronic ones, extrapolated to no smearing, with no zero-point, thermal or entropy terms and no spin–orbit coupling. They hold for this slab and coverage, and the slab's size wasn't varied for this case."], "doubts": ["Some of these results are doubtful; see the notes after them."], "reacting_bonds": {"site_and_mechanism": "from neighbouring sites", "bonds_to_form": ["H66–Br65"], "bonds_free_to_break_or_stay": ["H66–Rh54", "H66–Rh55", "H66–Rh59", "Br65–Rh51", "Br65–Rh52", "Br65–Rh56"]}, "outcome": "One saddle was found on the path. After that the atoms had to be dragged into the product's bonding, and fell out of it when they were let go, so the path's end is no minimum. The path's end lies 2.17 eV above the saddle, so the whole step needs more than its barrier. The path's largest rise is from the surface before the step to the products apart.", "values": [{"quantity": "barrier, for a part of the step", "definition": "The energy of the saddle less that of the surface before the step.", "eV": {"r²SCAN+rVV10": 0.16, "rev-vdW-DF2": 0.15, "RPBE": 0.11}, "agreement": "The slab's 2 methods with dispersion span 0.01 eV, or 6% of r²SCAN+rVV10's value.", "zero_point_term_to_add_eV": {"r²SCAN+rVV10": 0.0}}, {"quantity": "largest rise", "definition": "Each method's own largest rise from one state to a later one, between the reactants and the products, among the states that it calculated. In r²SCAN+rVV10 it's from the surface before the step to the products apart.", "eV": {"r²SCAN+rVV10": 2.54, "rev-vdW-DF2": 2.22, "RPBE": 1.46}, "agreement": "The slab's 2 methods with dispersion span 0.32 eV, or 13% of r²SCAN+rVV10's value.", "zero_point_term_to_add_eV": {"r²SCAN+rVV10": -0.02}}, {"quantity": "reaction energy", "definition": "The energy of the products apart less that of the surface before the step. It's negative where the step releases energy. The surface after was relaxed from this path's end, and may not be in its lowest form.", "eV": {"r²SCAN+rVV10": 2.54, "rev-vdW-DF2": 2.22, "RPBE": 1.46}, "zero_point_term_to_add_eV": {"r²SCAN+rVV10": -0.02}}], "notes": ["Where two minima follow each other on the path, the saddle between them wasn't located. They can differ in conformation or in bonding.", "A separate search over sites and conformers found no product of this equation alone that lies more than 0.05 eV below this path's.", "No rate is given, since the barrier or the vibrations that were calculated don't support one.", "In rev-vdW-DF2 the atoms' moments differ much from r²SCAN+rVV10's in the surface before the step, the saddle and the surface after the step.", "In RPBE the atoms' moments differ much from r²SCAN+rVV10's in the surface before the step, the saddle and the surface after the step."], "states": {"about": "All of these are r²SCAN+rVV10's, unless a key names another method. An atom's number is its place in the cell, and a bonded neighbour is any atom within about 1.3 times the sum of the covalent radii, which at a saddle can be a mere contact. Energies count from the surface before the step, with any arriving gas far away. An imaginary wavenumber is from DFT's curvature along a direction that the optimiser's model gave, so its size is a lower limit. Stiff vibrations are the harmonic ones above 1300 cm⁻¹, of the atoms around the reacting bonds alone. Atoms' moments are Hirshfeld's. Where a molecule has no bound empty level, its LUMO is a state of its box. A d band's centre is taken from 10 eV below the Fermi level to 5 eV above. The dipole is the whole cell's, and is positive where its positive end is on top.", "in_order": [{"state": "the surface before the step", "is": "a minimum", "energy_eV": 0.0, "lengths_Å": {"H66–Br65": 4.76, "H66–Rh54": 1.84, "H66–Rh55": 1.84, "H66–Rh59": 1.85, "Br65–Rh51": 2.55, "Br65–Rh52": 2.55, "Br65–Rh56": 2.55}, "bonded_neighbours_Å": {"Rh51": "Br65 2.55, 9 Rh at 2.62 to 2.76", "Rh52": "Br65 2.55, 9 Rh at 2.62 to 2.76", "Rh54": "H66 1.84, 9 Rh at 2.63 to 2.73", "Rh55": "H66 1.84, 9 Rh at 2.67 to 2.70", "Rh56": "Br65 2.55, 9 Rh at 2.62 to 2.76", "Rh59": "H66 1.85, 9 Rh at 2.63 to 2.73", "Br65": "Rh52 2.55, Rh56 2.55, Rh51 2.55", "H66": "Rh55 1.84, Rh54 1.84, Rh59 1.85"}, "bader_charges_e": {"Rh51": 0.03, "Rh52": 0.03, "Rh54": 0.01, "Rh55": 0.03, "Rh56": 0.03, "Rh59": 0.01, "Br65": -0.29, "H66": -0.19}, "moments_muB": {"cell": 0.87, "Rh51": -0.25, "Rh52": -0.26, "Rh54": -0.43, "Rh55": -0.42, "Rh56": -0.25, "Rh59": -0.43, "Br65": -0.02, "H66": -0.01}, "work_function_eV": 5.11, "d_band_centres_from_the_fermi_level_eV": {"Rh51": -2.1, "Rh52": -2.09, "Rh54": -2.05, "Rh55": -2.02, "Rh56": -2.1, "Rh59": -2.05}, "cell's_moment_by_method_muB": {"r²SCAN+rVV10": 0.9, "rev-vdW-DF2": 0.0, "RPBE": 0.0}, "dipole_e_Å": 0.07}, {"state": "the path's start", "is": "a minimum", "energy_eV": 0.0, "lengths_Å": {"H66–Br65": 4.76, "H66–Rh54": 1.85, "H66–Rh55": 1.84, "H66–Rh59": 1.85, "Br65–Rh51": 2.55, "Br65–Rh52": 2.55, "Br65–Rh56": 2.55}}, {"state": "the saddle", "is": "a saddle", "energy_eV": 0.16, "lengths_Å": {"H66–Br65": 3.97, "H66–Rh54": 1.84, "H66–Rh55": 1.84, "H66–Rh59": 1.84, "Br65–Rh51": 2.5, "Br65–Rh52": 3.23, "Br65–Rh56": 2.5}, "angles_deg": {"Rh54–H66–Br65": 123, "Rh55–H66–Br65": 48, "Rh59–H66–Br65": 123, "Rh51–Br65–H66": 78, "Rh52–Br65–H66": 122, "Rh56–Br65–H66": 78}, "imaginary_wavenumber_per_cm": 48, "bonded_neighbours_Å": {"Rh51": "Br65 2.50, 9 Rh at 2.64 to 2.74", "Rh52": "9 Rh at 2.62 to 2.73", "Rh54": "H66 1.84, 9 Rh at 2.63 to 2.73", "Rh55": "H66 1.84, 9 Rh at 2.68 to 2.71", "Rh56": "Br65 2.50, 9 Rh at 2.64 to 2.74", "Rh59": "H66 1.84, 9 Rh at 2.63 to 2.73", "Br65": "Rh51 2.50, Rh56 2.50", "H66": "Rh55 1.84, Rh54 1.84, Rh59 1.84"}, "bader_charges_e": {"Rh51": 0.03, "Rh52": -0.01, "Rh54": 0.01, "Rh55": 0.06, "Rh56": 0.03, "Rh59": 0.01, "Br65": -0.3, "H66": -0.19}, "moments_muB": {"cell": 0.6, "Rh51": -0.23, "Rh52": -0.46, "Rh54": -0.42, "Rh55": -0.4, "Rh56": -0.23, "Rh59": -0.42, "Br65": -0.03, "H66": 0.0}, "work_function_eV": 5.18, "dipole_e_Å": 0.03}, {"state": "intermediate 1", "is": "a minimum", "energy_eV": 0.1, "lengths_Å": {"H66–Br65": 3.43, "H66–Rh54": 1.84, "H66–Rh55": 1.84, "H66–Rh59": 1.84, "Br65–Rh51": 2.54, "Br65–Rh52": 3.66, "Br65–Rh56": 2.54}, "other_bonds_since_the_reactants": "Rh55–Br65 formed"}, {"state": "the path's end", "is": "no minimum, but the point to which the atoms were dragged", "energy_eV": 2.32, "lengths_Å": {"H66–Br65": 1.42, "H66–Rh54": 4.22, "H66–Rh55": 3.61, "H66–Rh59": 4.33, "Br65–Rh51": 4.38, "Br65–Rh52": 5.43, "Br65–Rh56": 4.45}}, {"state": "the surface after the step", "is": "a minimum", "bonded_neighbours_Å": {"Rh51": "9 Rh at 2.66 to 2.68", "Rh52": "9 Rh at 2.66 to 2.68", "Rh54": "9 Rh at 2.66 to 2.68", "Rh55": "9 Rh at 2.66 to 2.68", "Rh56": "9 Rh at 2.66 to 2.68", "Rh59": "9 Rh at 2.66 to 2.68"}, "bader_charges_e": {"Rh51": -0.05, "Rh52": -0.05, "Rh54": -0.05, "Rh55": -0.05, "Rh56": -0.05, "Rh59": -0.05}, "moments_muB": {"cell": 0.5, "Rh51": -0.46, "Rh52": -0.46, "Rh54": -0.46, "Rh55": -0.46, "Rh56": -0.46, "Rh59": -0.46}, "work_function_eV": 5.22, "cell's_moment_by_method_muB": {"r²SCAN+rVV10": 0.5, "rev-vdW-DF2": 0.0, "RPBE": 0.0}, "dipole_e_Å": 0.01}, {"state": "the leaving gas", "is": "a molecule of HBr", "lengths_Å": {"H66–Br65": 1.42}, "stiff_vibrations_per_cm": [2636], "bonded_neighbours_Å": {"Br65": "H66 1.42", "H66": "Br65 1.42"}, "bader_charges_e": {"Br65": -0.13, "H66": 0.13}, "homo_lumo_gap_eV": {"r²SCAN+rVV10": 6.8}}]}, "structures": {"about": "Positions in Å of the reacting groups and the atoms that hold them, with the vacuum along +z. The slab is periodic in its plane, so two bonded atoms may be printed a cell apart. The minima and saddles are r²SCAN+rVV10's.", "the path's start": "Rh51 2.68 1.50 12.53; Rh52 1.30 3.89 12.53; Rh54 6.70 -0.80 12.52; Rh55 5.36 1.55 12.52; Rh56 4.06 3.89 12.53; Rh59 8.06 1.56 12.52; Br65 2.68 3.09 14.51; H66 6.71 0.77 13.49", "the saddle": "Rh51 2.67 1.52 12.53; Rh52 1.31 3.88 12.50; Rh54 6.70 -0.80 12.52; Rh55 5.35 1.55 12.54; Rh56 4.04 3.89 12.53; Rh59 8.06 1.56 12.52; Br65 3.41 2.67 14.62; H66 6.71 0.76 13.49", "the surface after the step": "Rh51 2.68 1.55 12.50; Rh52 1.34 3.87 12.50; Rh54 6.70 -0.77 12.50; Rh55 5.36 1.55 12.50; Rh56 4.02 3.87 12.50; Rh59 -2.68 1.55 12.50"}, "notes_on_the_results": {"doubts": ["In r²SCAN+rVV10 this slab is slightly lower with weak magnetic moments, which are probably an artefact of the functional."]}, "run_times": ["search for the lowest product with the learned potential PET-MAD and D3(BJ), 2 runs (66 atoms): 63 to 138 s each on 16 vCPUs (Intel Xeon).", "first guesses at the step's saddles with the learned potential PET-MAD and D3(BJ), 2 runs (66 atoms): 152 to 260 s each on 16 vCPUs (AMD EPYC).", "relaxations with a learned potential, and not DFT, 2 runs (64 to 66 atoms): 4 to 34 s each on one shared H100.", "checks of the proposed structures with the learned potential PET-MAD and D3(BJ), 2 runs (66 atoms): 10 to 23 s each on 8 vCPUs (AMD EPYC).", "r²SCAN+rVV10 relaxation in our DFT code, with the learned potential PET-MAD choosing the steps, 10 runs (64 to 66 atoms): 68 to 1,357 s each on 16 vCPUs (AMD EPYC, Intel Xeon).", "r²SCAN+rVV10 single point in our DFT code, with a search for lower electronic states, 14 runs (64 to 66 atoms): 263 to 1,240 s each on 16 vCPUs (AMD EPYC, Intel Xeon).", "r²SCAN+rVV10 relaxation of a molecule in our DFT code, with the learned potential PET-MAD choosing the steps, 2 runs (2 atoms): 18 to 24 s each on 8 vCPUs (Intel Xeon).", "r²SCAN+rVV10 single point of a molecule in our DFT code, with a search for lower electronic states, 2 runs (2 atoms): 24 to 39 s each on 8 vCPUs (Intel Xeon).", "search for the step's paths with the learned potential PET-MAD and D3(BJ) (66 atoms): 1,054 s on 16 vCPUs (AMD EPYC).", "searches for saddles and their ends with a learned potential, and not DFT, 2 runs (66 atoms): 3 to 142 s each on one shared H100.", "r²SCAN+rVV10 search for saddles and their ends in our DFT code, with the learned potential PET-MAD choosing the steps (66 atoms): 8,873 s on 16 vCPUs (AMD EPYC).", "rev-vdW-DF2 single point of a molecule in our DFT code, with a search for lower electronic states (2 atoms): 22 s on 8 vCPUs (Intel Xeon).", "RPBE single point of a molecule in our DFT code, with a search for lower electronic states (2 atoms): 11 s on 8 vCPUs (Intel Xeon).", "rev-vdW-DF2 single point in our DFT code, with a search for lower electronic states (66 atoms): 526 s on 16 vCPUs (Intel Xeon).", "RPBE single point in our DFT code, with a search for lower electronic states (66 atoms): 218 s on 16 vCPUs (Intel Xeon).", "rev-vdW-DF2 single points on 2 structures in our DFT code, with a search for lower electronic states (66 atoms): 543 s on 16 vCPUs (Intel Xeon).", "RPBE single points on 2 structures in our DFT code, with a search for lower electronic states (66 atoms): 563 s on 16 vCPUs (Intel Xeon).", "r²SCAN+rVV10 force constants by finite differences in our DFT code, 3 runs (64 to 66 atoms): 2,275 to 3,967 s each on 16 vCPUs (AMD EPYC, Intel Xeon).", "r²SCAN+rVV10 force constants by finite differences in our DFT code (2 atoms): 54 s on 8 vCPUs (Intel Xeon)."]}